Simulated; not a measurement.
{"formula": "CsAg2BiCl6", "space_group": "R3", "property": "refractive index and optical absorption", "method": {"name": "r²SCAN+rVV10 by independent particles, moved to HSE06's gap, without excitons, local fields, phonons or spin–orbit coupling", "program": "dft", "known_error": "In our tests on 54 crystals with direct gaps over 1.2 eV, it missed the refractive index measured below the gap by 3% on average, while Abbe numbers were about a quarter too high, and absorption near the edge was often only half the measured."}, "notes": ["If p, d or f levels of Bi form a band edge, spin–orbit coupling mixes them, which can brighten a weak or forbidden transition, though not one that parity forbids, and can shrink the spread between polarisations.", "The onsets share the error of HSE06's gap. In our tests on 56 compounds of Tl, Pb or Bi, HSE06 without spin–orbit coupling missed the measured gap by 0.5 eV on average, and was usually too wide.", "Coordinates of k are in the reciprocal axes of the conventional cell.", "The remaining notes are on the crystal's structure and ground state.", "r²SCAN+rVV10 puts Cu's and Ag's filled d levels too high, so such a compound's gap is typically 1 to 2 eV too narrow, and can close.", "With spin–orbit coupling a gap in r²SCAN+rVV10 is usually too narrow, so it needn't be nearer the real one than the gap without."], "caution": "Some of these results are doubtful; see the notes after them.", "values": {"refractive_index_at_long_wavelengths": 1.94, "electronic_permittivity": 3.77, "refractive_index_at_589_nm": 2.0, "refractive_index_at_589_nm_by_polarisation": {"across c": 2.0, "along c": 1.99}, "birefringence_at_long_wavelengths": 0.007, "birefringence_at_589_nm": 0.01, "abbe_number": 22, "onset_of_direct_absorption_at_1_per_μm_eV": 4.07, "onset_above_band_gap_eV": 0.24, "onset_of_direct_absorption_at_10_per_μm_eV": 4.36, "direct_absorption_at_589_nm_per_μm": 0, "efficiency_of_an_ideal_solar_cell_0.5_μm_thick_by_direct_absorption_percent": 0.0}, "structure": {"cell": {"a": 7.134, "c": 19.278}, "sites": [["Cs", "3a", 0, 0, 0], ["Ag", "3a", 0, 0, 0.2116], ["Ag", "3a", 0, 0, 0.7407], ["Bi", "3a", 0, 0, 0.5455], ["Cl", "9b", 0.0082, 0.3263, 0.8097], ["Cl", "9b", 0.1351, 0.7926, 0.3033]], "relaxed_in": "r²SCAN+rVV10", "starting_structure": "a calculated one from the Alexandria database"}, "ground_state": {"method": "r²SCAN+rVV10", "program": "dft", "energy_above_hull_meV_per_atom": 42, "magnetic_order": "none"}, "notes_on_the_results": {"notes": ["Every transition is moved up by 0.98 eV, which makes the least direct gap 3.86 eV, as in HSE06. The band gap in HSE06 is 3.83 eV, and without phonons nothing is absorbed between the two.", "The transition across r²SCAN+rVV10's least direct gap, at a point near k = (0, 0, 0.29), is weak: its Kane energy 2|p|²/m is 0.05 eV, as a mean over polarisations (0.08 across c and 0.00 along c). The first transition at that point whose mean Kane energy is 1 eV or more lies 1.19 eV higher.", "Some polarisation reaches 1 per μm at 4.04 eV, and at 4.15 eV all of them do, a spread of 0.11 eV. By axis, it is first reached at 4.04 eV across c and 4.15 eV along c.", "Up to 11 eV, the mean ε₂, smoothed by 0.1 eV, has peaks of 5.1 at 7.1 eV and 3.6 at 10.2 eV.", "Spin–orbit coupling, which is left out, narrows the least direct gap by 0.97 eV, and may move the onsets by as much. A solar cell's efficiency could be far from this one."]}, "run_times": {"this_property": ["HSE06 single point with band energies (10 atoms, 50 k-points, bands at 4 k-points): 17 s on 16 vCPUs (AMD EPYC).", "r²SCAN+rVV10 single point with independent-particle optics (10 atoms, 4×4×4 k-mesh, 103 bands, k·p interpolation between the k-points): 57 s on 4 vCPUs (Intel Xeon).", "r²SCAN+rVV10 single point with independent-particle optics (10 atoms, 4×4×4 k-mesh, 1 k-point for the optics, 22 empty bands): 53 s on 4 vCPUs (Intel Xeon).", "Together these used 12 vCPU-minutes."]}}